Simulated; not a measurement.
{"formula": "Ta4N5", "space_group": "I4/m", "property": "dilute substitutional solute", "of": {"solute": "Si"}, "method": {"name": "r²SCAN supercell, relaxed in a fixed cell and corrected for its strain", "program": "dft", "known_error": "In pure non-magnetic metals, plain r²SCAN missed 22 measured heats of solution by 0.13 eV on average and up to 0.5, 32 changes of volume by 0.6 Å³ and up to 3.8, with transition metals' the worst, and 18 bindings with a vacancy by 0.07 eV and up to 0.2, and all three heats at saturation were 0.3 to 0.7 eV too high; no compound was checked."}, "notes": ["One atom of Si took the place of one of Ta or N in a supercell of 72 atoms that repeats every 9.7 Å, and the atoms were relaxed in the fixed cell. Each of three unlike sites was calculated.", "An element's sites are numbered in the order in which the structure lists them.", "The values leave out spin–orbit coupling."], "structure": {"cell": {"a": 6.862, "c": 4.267}, "sites": [["Ta", "8h", 0.1055, 0.2832, 0], ["N", "2a", 0, 0, 0], ["N", "8h", 0.1915, 0.5916, 0]], "relaxed_in": "r²SCAN", "starting_structure": "a calculated one from the Materials Project"}, "values": {"replaces": "Ta", "heat_of_solution_from_its_element_eV": 1.13, "chemical_potential_of_the_replaced_atom_for_that_heat_from_its_element_eV": -1.7, "heat_of_solution_at_saturation_eV": 2.76, "change_of_volume_Å3_per_solute_atom": -4.6}, "ground_state": {"method": "r²SCAN", "program": "dft", "energy_above_hull_meV_per_atom": 52, "magnetic_order": "none"}, "notes_on_the_results": {"notes": ["Its heat of solution on Ta is 1.13 eV, counted from Si (space group Fd-3m). By these energies the host lies above a mixture of other phases, and so can't grow in equilibrium. The conditions that those would set stand in for its growth, with a chemical potential, counted from the element at 0 K, of −1.70 eV for Ta. Those conditions are richer in its gas than 1 bar at 1000 K, so that limit isn't kept here. The heat would be 4.22 eV on N2 and 5.01 eV on N1. At saturation the heat on Ta is 2.76 eV, with chemical potentials, counted from the elements at 0 K, of −1.63 eV for Si and −1.70 eV for Ta, in equilibrium with solid TaN from the Materials Project, solid Ta₃N₅ from the Materials Project and solid Si₃N₄ from the Materials Project. The higher the heat at saturation, the less dissolves. The host lies 52 meV per atom above its competing phases of other formulas, and is taken as level with them for the chemical potentials, which is a convention: setting them by the host and some of those phases could move a heat by many times that much.", "With the Si on Ta, relaxing moves the nearest atoms: 6 N by 0.14 to 0.26 Å inwards. The Si ends 0.11 Å off the site, and as nearest neighbours has 6 N at 1.92 to 1.98 Å. By the cell's stress and the host's bulk modulus, each atom of Si would shrink the crystal by 4.6 Å³, or 41% of a mean atom's volume. For the fixed cell's strain, 0.02 eV has been taken off its energy there. This state has no moments, and no run started with one on the solute.", "On N2 the Si would change the volume by +7.8 Å³, ends 0.83 Å off the site, and has 4 Ta at 2.34 to 2.43 Å and 4 N at 2.61 to 2.71 Å. On N1 it would change the volume by +8.9 Å³, ends 0.83 Å off the site, and has 4 Ta at 2.36 Å and 4 N at 2.66 Å.", "No site between the atoms was calculated. Each cell was relaxed again after the Si had been pushed 0.3 Å off its place, so that no symmetry could hold it. That lowered the cell's energy by 0.29 eV for the lone Si on N1, and the results above are for that form. A lower form may still have been missed. Zero-point motion and the entropy of vibrations are left out."]}, "run_times": {"this_property": ["Choice of a supercell: 4 s on 16 vCPUs (AMD EPYC).", "r²SCAN single point (9 atoms, 1,600 k-points): 30 s on 16 vCPUs (AMD EPYC).", "r²SCAN single point, 10 runs: from 19 s (9 atoms, 1,600 k-points) to 5.7 min (72 atoms, 200 k-points) on 16 vCPUs (AMD EPYC), summing to 17 min.", "r²SCAN relaxation in a fixed cell, 10 runs (72 atoms, 3×3×3 k-mesh): from 19 s (5 steps) to 1.9 min (9 steps) on 16 vCPUs (AMD EPYC), summing to 12 min.", "Together these used 7.8 vCPU-hours.", "Its runs, timed or not, include those on the perfect crystal, but not any shared ones behind its elements' energies and its competing phases."]}}